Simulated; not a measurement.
{"formula": "BaY2ZnO5", "space_group": "Pnma", "property": "the electronic and static permittivities, Born charges and optical vibrations at Γ", "method": {"name": "the dielectric response, starting from the crystal as relaxed in HSEsol", "program": "our DFT code", "run_in": "HSEsol", "by_quantity": ["birefringence: HSEsol, of the electrons alone, at long wavelengths; in size", "refractive index: HSEsol, of the electrons alone, at long wavelengths"], "in_general": "Perturbation theory gives the electronic permittivity and, except in most magnets, the Born charges. Where it can't take the ground state's functional, another stands in. Harmonic vibrations give the ions' part. Against measurements, r²SCAN's electronic permittivity was typically 5% off (HSE06's 2%), at worst 31% high or 66% low, and the top frequency 3%. Across 120 crystals, r²SCAN's static permittivity was typically 4% off below 20, and 21% above. Our DFT code gives the electrons' response and force constants. A repeat uses VASP. Our own scripts take slopes where runs give only forces or Berry phases, impose symmetry and sum rules, find the modes, and apply Gonze and Lee's formulas.", "caveats": ["Our DFT code calculated the response to a field and the vibrations at Γ by perturbation theory in HSEsol, for the relaxed crystal. The force constants come from a coarser k-mesh than usual, and are corrected by the change that r²SCAN shows between the two. The field's k-mesh was a little too coarse. So the response is corrected by two thirds of the change that r²SCAN shows from that mesh to a converged one, since HSE06's electronic permittivity changed by about that share in our tests.", "Those differ slightly, which adds to the error of any difference between the runs, and can by itself fail a check."]}, "values": {"electronic_permittivity": 4.02, "static_permittivity": 18.7, "refractive_index": 2.005, "birefringence": 0.017, "lowest_optical_vibration_at_Γ_in_cm⁻¹": 60, "highest_vibration_at_Γ_without_the_longitudinal_shift_in_cm⁻¹": 625, "highest_vibration_at_Γ_with_the_longitudinal_shift_in_cm⁻¹": 627}, "structure": {"cell": {"a": 12.201, "b": 5.647, "c": 7.004}, "sites": [["Ba", "4c", 0.1004, 0.25, 0.0773], ["Y", "4c", 0.2079, 0.25, 0.6202], ["Y", "4c", 0.4257, 0.25, 0.8995], ["Zn", "4c", 0.3497, 0.25, 0.3093], ["O", "4c", 0.3997, 0.25, 0.5744], ["O", "8d", 0.0657, 0.5028, 0.6657], ["O", "8d", 0.2248, 0.4984, 0.3581]], "relaxed_in": "HSEsol", "starting_structure": "a measured one from the Crystallography Open Database"}, "notes_on_the_results": {"notes": ["Our DFT code calculated the response to a field and the vibrations at Γ by perturbation theory in HSEsol, for the relaxed crystal. The force constants come from a coarser k-mesh than usual, and are corrected by the change that r²SCAN shows between the two. The field's k-mesh was a little too coarse. So the response is corrected by two thirds of the change that r²SCAN shows from that mesh to a converged one, since HSE06's electronic permittivity changed by about that share in our tests. Uncorrected, its mean is 3.99.", "Electronic permittivity ε∞, with the ions held: 4.06 along a, 4.02 along b and 3.99 along c, with a mean of 4.02. Well below the gap and above the vibrations, the mean gives a refractive index of 2.005, and the birefringence is 0.017.", "Born charges in e, as means over directions, with their range over an element's sites: Ba +2.77, Y +3.66 to +3.75, Zn +2.08, O −2.48 to −2.42.", "Static permittivity, with the ions free and the cell held: 17.7 along a, 20.2 along b and 18.2 along c, with a mean of 18.7. Of the 14.7 that the ions add to the mean, 1.99 comes from the vibration at 318 cm⁻¹ (kinetic energy 59% O and 39% Y), 1.58 from that at 98 cm⁻¹ (44% Ba, 43% O and 10% Y) and 1.41 from that at 226 cm⁻¹ (91% O). The lowest vibration that adds 0.1 or more is at 76 cm⁻¹ (85% Ba and 12% Y), and adds 0.17. The polar vibrations' mean frequency, weighted by what each adds and taken over inverse squares, is 155 cm⁻¹.", "Optical vibrations at Γ, without the longitudinal shift, run from 60 to 625 cm⁻¹, and number 105. The lowest one's kinetic energy is 33% Y, 30% Ba, 25% O and 12% Zn, and the highest one's 99% O. With the field that a long polar wave brings, the highest frequency in any direction is 627 cm⁻¹, and that vibration's kinetic energy is 90% O."]}, "run_times": {"this_calculation": ["Our DFT code, HSEsol DFPT Γ-point phonons with their ground state (36 atoms, 8 k-points): 39 min on 16 vCPUs (AMD EPYC).", "Our DFT code, r²SCAN DFPT Γ-point phonons with their ground state, 2 runs (36 atoms): 61 s (8 k-points) and 1.9 min (24 k-points) on 16 vCPUs (Intel Xeon).", "Our DFT code, HSEsol single point (36 atoms, 6 k-points): 68 s on 16 vCPUs (Intel Xeon).", "Our DFT code, HSEsol DFPT permittivity and Born charges with their ground state (36 atoms, 6 k-points): 17 min on 16 vCPUs (Intel Xeon).", "Our DFT code, r²SCAN DFPT permittivity and Born charges with their ground state (36 atoms, 6 k-points): 88 s on 16 vCPUs (AMD EPYC).", "Our DFT code, r²SCAN DFPT permittivity and Born charges with their ground state (36 atoms, 24 k-points, further k-points of its own for the field's response): 23 s on 16 vCPUs (AMD EPYC).", "Together these used 16 vCPU-hours."]}}